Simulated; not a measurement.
{"formula": "Ca2PdP3", "space_group": "Fmmm", "property": "relaxed structure and formation energy", "method": {"name": "r²SCAN", "program": "dft", "known_error": "On compounds other than oxides and halides in our tests, it missed measured formation enthalpies by 0.06 eV per atom and volumes by 1.6% on average. Its competing phases and elements may have used any of our builds. Put on one zero, their energies agreed within 0.13 meV per atom in nine of ten, but about one magnetic run in fifty ended in another state."}, "notes": ["A learned potential took the relaxation's first steps, and DFT finished it. No distortion of lower symmetry was looked for, except any that an order of spins or orbitals brings, so the crystal may be unstable against one.", "The hull is built from a list of measured and predicted phases of these elements, in the same method. Most of those were relaxed by a learned potential and then loosely by DFT, which in a few left the potential's cell as it was.", "In our tests the cohesive energies of 22 transition metals missed by 0.4 eV per atom on average, and a compound carries its elements' errors in proportion.", "The states at the Fermi level are averaged over about 0.1 eV.", "A label such as Ca1 counts that element's sites, in the structure's order.", "The formation energy is relative to fcc Ca, fcc Pd (ferromagnetic in r²SCAN, unlike the real metal; the moments lower that metal by about 10 meV per Pd atom) and black P (measured enthalpies usually start from red P or else from white P, which lies higher)."], "values": {"formation_energy_eV_per_atom": -0.956, "energy_above_hull_meV_per_atom": 115, "cohesive_energy_eV_per_atom": 4.03, "band_gap_eV": 0.0, "states_at_fermi_level_per_eV_per_atom": 0.33, "unenhanced_sommerfeld_coefficient_mJ_per_K2_per_mol_of_atoms": 0.79, "density_g_per_cm3": 3.89, "volume_Å3_per_atom": 19.89, "magnetic_order": "none", "dimensions_of_bonding": 3, "is_polar": false, "nearest_neighbours_Å": {"P–P": 2.18, "Pd–P": 2.33, "Ca–P": 2.8}, "neighbours": {"Ca1": "8 P (4 at 3.02 and 4 at 3.30 Å) and 4 Pd at 3.17 Å", "Ca2": "10 P (2 at 2.80, 4 at 3.10 and 4 at 3.32 Å) and 2 Pd at 3.13 Å", "Pd": "3 P (1 at 2.33 and 2 at 2.34 Å) [PdP₃ trigonal plane]", "P1": "1 Pd at 2.33 Å, 2 P at 2.54 Å and 6 Ca (2 at 2.80 and 4 at 3.30 Å)", "P2": "2 P at 2.18 and 2.54 Å, 1 Pd at 2.34 Å and 6 Ca (2 at 3.02, 2 at 3.10 and 2 at 3.32 Å)"}, "shortest_distances_of_other_pairs_Å": {"Ca–Ca": 3.95}, "lowest_mixture_of_other_formulas": [{"formula": "Ca5P8", "space_group": "C2/m", "share_of_atoms": 0.542, "formation_energy_eV_per_atom": -1.081, "structure_is_from": "the Materials Project"}, {"formula": "Ca3Pd4P4", "space_group": "Pmmm", "share_of_atoms": 0.458, "formation_energy_eV_per_atom": -1.058, "structure_is_from": "OQMD"}], "energy_above_that_mixture_meV_per_atom": 115}, "structure": {"cell": {"a": 8.266, "b": 8.778, "c": 13.16}, "sites": [["Ca", "8f", 0.25, 0.25, 0.25], ["Ca", "8g", 0.2453, 0, 0], ["Pd", "8i", 0, 0, 0.3244], ["P", "8i", 0, 0, 0.147], ["P", "16m", 0, 0.2276, 0.4171]], "relaxed_in": "r²SCAN", "before_relaxation": {"source": "a calculated one from the Alexandria database", "space_group": "Fmmm", "cell": {"a": 8.295, "b": 8.831, "c": 13.192}, "sites": [["Ca", "8f", 0.25, 0.25, 0.25], ["Ca", "8g", 0.2463, 0, 0], ["Pd", "8i", 0, 0, 0.3243], ["P", "8i", 0, 0, 0.146], ["P", "16m", 0, 0.2297, 0.4167]]}}, "notes_on_the_results": {"notes": ["Through its 8 P, Ca1 shares faces with 6 Ca, edges with 6 Ca and 4 Pd, and corners with 8 Ca. Through its 10 P, Ca2 shares faces with 8 Ca, edges with 8 Ca and 2 Pd, and corners with 4 Ca and 6 Pd. Through its 3 P, Pd shares edges with 6 Ca, and corners with 6 Ca.", "Another structure of this formula, one built by analogy with a form of Ba₂PdP₃, in space group P2_1/c, lies 56 meV per atom below the crystal. That structure has a formation energy of −1.011 eV per atom and 20.2 Å³ per atom, and is listed with 24 atoms in its primitive cell. On its own mesh of k-points, that structure's gap is zero in r²SCAN.", "No moments survive from a start with parallel spins."]}, "run_times": {"relaxation_and_ground_state": ["The learned potential PET-MAD, first guess at the structure, which DFT may not use (12 atoms): 12 s on 4 vCPUs (AMD EPYC).", "r²SCAN single point, 3 runs (12 atoms): from 16 s (147 k-points, light settings) to 23 s (147 k-points, spin-polarised, light settings) on 4 vCPUs (Intel Xeon), summing to 59 s.", "r²SCAN single point (12 atoms, 400 k-points): 12 s on 16 vCPUs (Intel Xeon).", "r²SCAN relaxation, 2 runs (12 atoms): 17 s (144 k-points, 6 steps) and 26 s (400 k-points, 5 steps) on 16 vCPUs (Intel Xeon).", "r²SCAN single point with band energies (12 atoms, 180 k-points, bands at 196 k-points): 12 s on 16 vCPUs (AMD EPYC).", "Together these used 23 vCPU-minutes."]}}